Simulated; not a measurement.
{"formula": "Mg4TeSe3", "space_group": "R3m", "property": "Seebeck coefficient against doping and temperature", "of": {"carriers": "electrons"}, "method": {"name": "Boltzmann equation at a constant relaxation time, on r²SCAN's bands with spin–orbit coupling and without rVV10", "program": "The DFT code and BoltzTraP2 26.3.1", "known_error": "In our only tests with gaps over 1 eV in r²SCAN, on three oxides and TiCoSb, whose gaps reach 2.2 eV, it fell short of all 14 measured coefficients, typically by a third. Our checks add no k-points between the lines that a note describes, so a value can occasionally be off by several times what they show, above all where many bands cross near an edge, as in a supercell."}, "notes": ["Each mass is that of one parabolic band with as many electrons and the same conductivity or Seebeck coefficient.", "The values without an axis are for grains of all orientations side by side.", "While one sign of carrier conducts, the coefficient depends on how the relaxation time changes with energy, and not on its length. The second set of values has scattering in proportion to the density of states, which in doped crystals missed measurements by more, nearly always falling short, and sometimes had the wrong sign.", "Doping only moves the Fermi level in the static crystal's bands, which is crude at 10²¹ per cm³. Phonon drag and polarons are left out, and whether the crystal can be so doped or so heated isn't calculated.", "The remaining notes are on the crystal's structure and ground state.", "The gap in r²SCAN+rVV10 is typically 20 to 30% too narrow, by our tests.", "With spin–orbit coupling a gap in r²SCAN+rVV10 is usually too narrow, so it needn't be nearer the real one than the gap without."], "caution": "Some of these results are doubtful; see the notes after them.", "structure": {"cell": {"a": 4.278, "c": 42.019}, "sites": [["Mg", "3a", 0, 0, 0], ["Mg", "3a", 0, 0, 0.2403], ["Mg", "3a", 0, 0, 0.4936], ["Mg", "3a", 0, 0, 0.7467], ["Te", "3a", 0, 0, 0.3065], ["Se", "3a", 0, 0, 0.0611], ["Se", "3a", 0, 0, 0.5547], ["Se", "3a", 0, 0, 0.8078]], "relaxed_in": "r²SCAN+rVV10", "starting_structure": "a calculated one, made by putting other elements into a structure from the Materials Project or the Crystallography Open Database and relaxing it with the learned potential PET-OMat"}, "values": {"net_doping_per_cm3": [1e+18, 1e+19, 1e+20, 1e+21], "seebeck_coefficient_microvolt_per_K": {"300 K": [-300, -125, -33, null], "600 K": [-390, -201, -67, null], "900 K": [-447, -255, -106, null]}, "seebeck_coefficient_with_scattering_by_density_of_states_microvolt_per_K": {"300 K": [-254, -89, -15, null], "600 K": [-340, -154, -29, null], "900 K": [-390, -198, -43, null]}, "seebeck_coefficient_by_axis_microvolt_per_K": {"a": {"300 K": [-300, -125, -33, null], "600 K": [-390, -202, -69, null], "900 K": [-448, -256, -109, null]}, "c": {"300 K": [-299, -125, -32, null], "600 K": [-389, -200, -64, null], "900 K": [-444, -252, -100, null]}}, "conductivity_over_relaxation_time_1e18_per_ohm_m_s": {"300 K": [0.12, 1.2, 10, null], "600 K": [0.12, 1.2, 10, null], "900 K": [0.11, 1.1, 9.7, null]}, "conductivity_over_relaxation_time_by_axis_1e18_per_ohm_m_s": {"a": {"300 K": [0.12, 1.2, 10, null], "600 K": [0.12, 1.2, 10, null], "900 K": [0.11, 1.1, 9.8, null]}, "c": {"300 K": [0.13, 1.2, 10, null], "600 K": [0.12, 1.2, 10, null], "900 K": [0.11, 1.1, 9.5, null]}}, "undoped_seebeck_coefficient_microvolt_per_K": {"900 K": -609}, "undoped_seebeck_coefficient_with_scattering_by_density_of_states_microvolt_per_K": {"900 K": -1020}, "undoped_seebeck_coefficient_by_axis_microvolt_per_K": {"a": {"900 K": -399}, "c": {"900 K": -1221}}, "undoped_conductivity_over_relaxation_time_1e18_per_ohm_m_s": {"900 K": 1.8e-05}, "undoped_conductivity_over_relaxation_time_by_axis_1e18_per_ohm_m_s": {"a": {"900 K": 2e-05}, "c": {"900 K": 1.4e-05}}, "undoped_carriers_of_each_sign_per_cm3": {"900 K": 120000000000000.0}, "fermi_level_above_the_conduction_band_bottom_eV": {"300 K": [-0.02, 0.07, 0.32, null], "600 K": [-0.1, 0.04, 0.31, null], "900 K": [-0.21, -0.01, 0.29, null]}, "conductivity_mass_in_electron_masses": {"300 K": [0.23, 0.23, 0.27, null], "600 K": [0.24, 0.24, 0.28, null], "900 K": [0.25, 0.25, 0.29, null]}, "seebeck_mass_in_electron_masses": {"300 K": [0.22, 0.22, 0.24, null], "600 K": [0.22, 0.23, 0.25, null], "900 K": [0.23, 0.24, 0.28, null]}, "highest_power_factor_over_relaxation_time_1e10_W_per_m_K2_s": {"300 K": 1.9, "600 K": 6.5, "900 K": 17}, "doping_at_that_power_factor_per_cm3": {"300 K": 9e+18, "600 K": 2e+20, "900 K": 3e+20}, "seebeck_coefficient_at_that_power_factor_microvolt_per_K": {"300 K": -133, "600 K": -57, "900 K": -89}, "with_a_coefficient_of_at_least_100_microvolt_per_K": {"highest_power_factor_over_relaxation_time_1e10_W_per_m_K2_s": {"600 K": 5.2, "900 K": 11}, "doping_at_that_power_factor_per_cm3": {"600 K": 3e+19, "900 K": 1e+20}, "seebeck_coefficient_at_that_power_factor_microvolt_per_K": {"600 K": -134, "900 K": -101}}, "gap_of_these_bands_eV": 1.96}, "ground_state": {"method": "r²SCAN+rVV10", "program": "dft", "energy_above_hull_meV_per_atom": 38, "magnetic_order": "none"}, "notes_on_the_results": {"notes": ["The bands have a gap of 1.96 eV, against a gap of 2.23 eV without spin–orbit coupling.", "The sums count the calculated bands' states within 1.2 eV of the band edges, with BoltzTraP2's limit on the Fermi function's argument (fd._FD_XMAX) set to 60. For the second set, our script finds the mean squared velocity at each energy in bins of 0.005 meV, on up to eight randomly shifted k-meshes.", "BoltzTraP2 interpolated the bands from 420 k-points that symmetry leaves distinct, and misses further points near the edges by about 1 meV. The crystal's lattice planes lie up to 14.0 Å apart, so each k-point near a band edge was put on a line of 16 across the zone, at right angles to those planes. As a check, the sums were repeated with lines of half as many, and with a Fourier series that is smoother from one line to the next, each time with other random shifts. That changes the given tables of Seebeck coefficients and conductivities by 1% or less, with a coefficient's size taken as at least 86 μV/K and at most 500.", "The undoped values hang on the gap, and the coefficient above all on the assumption that electrons and holes have the same relaxation time. At 900 K they hold only for a perfect crystal, since a real one's defects can outnumber so few carriers. At 300 and 600 K so few carriers cross the gap that they aren't given.", "A null Seebeck coefficient at one doping is where the Fermi level would lie over 0.5 eV beyond the gap, which wasn't calculated.", "The highest power factor is sought among the dopings of 10¹⁷ to 10²¹ per cm³ that give the coefficient the carriers' own sign, and leave the Fermi level within 0.5 eV of the gap. At 600 and 900 K it is still rising at one of those limits. At 600 and 900 K its coefficient is under 100 μV/K in size, so the carriers' own conduction of heat would leave a poor thermoelectric."]}, "run_times": {"this_property": ["r²SCAN single point, 2 runs (8 atoms): 9 s (49 k-points) and 17 s (196 k-points) on 4 vCPUs (AMD EPYC).", "r²SCAN single point with band energies, 2 runs (8 atoms, 49 k-points): 11 s (bands at 8 k-points) and 24 s (bands at 41 k-points) on 4 vCPUs (AMD EPYC).", "r²SCAN+SOC single point with band energies, 3 runs (8 atoms, 49 k-points): from 24 s (bands at 46 k-points) to 44 s (bands at 27 k-points) on 16 vCPUs (AMD EPYC), summing to 1.8 min.", "r²SCAN+SOC single point with band energies, 2 runs (8 atoms, 49 k-points): 7.9 min (bands at 179 k-points) and 8.1 min (bands at 178 k-points) on 4 vCPUs (Intel Xeon).", "BoltzTraP2, band interpolation and Boltzmann transport, 3 runs (8 atoms, 8 bands): from 11 s (220 irreducible k-points) to 18 s (420 irreducible k-points) on 4 vCPUs (AMD EPYC), summing to 44 s.", "Together these used 99 vCPU-minutes."]}}